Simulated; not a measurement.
{"formula": "Rh2IrGa4", "space_group": "Cmmm", "property": "optical response and colour of a metal", "method": {"name": "r²SCAN", "program": "dft", "known_error": "In our tests on 21 metals, its reflectance near 633 nm missed the measured one by 4 percentage points in the median, but by 19 to 28 in copper, TiN and AuAl₂, and in an earlier test by 38 in VN."}, "notes": ["The spectrum is that of independent particles, without local fields or spin–orbit coupling. The free electrons' damping isn't calculated, but taken as 0.1 eV. The transitions between bands are smeared by 0.1 eV, and their lifetimes, which would smooth peaks and dips, are left out.", "A reflectance is a flat surface's at normal incidence, and the colour is that of its mirror reflection in daylight. They and ε are means over polarisations. The film is free-standing and has that mean ε, and the sunlight is AM1.5G. The sphere is far smaller than the wavelength, and a value for a range is a mean over photon energy. The dip is the lowest clear local minimum from 390 to 750 nm, and its place is only rough.", "The lowest plasmon is taken as the first energy at which ε₁ rises through zero with an ε₂ under 2, or under 5 if that zero is sharp. The strongest peak of energy loss can lie far higher. Over 8 eV ε₁ often grazes zero, so the plasmon can be many eV wide, and another zero could have counted. Its energy hasn't been tested against measurement."], "structure": {"cell": {"a": 5.778, "b": 8.548, "c": 4.234}, "sites": [["Rh", "4i", 0, 0.2616, 0], ["Ir", "2c", 0.5, 0, 0.5], ["Ga", "4f", 0.25, 0.25, 0.5], ["Ga", "4g", 0.226, 0, 0]], "relaxed_in": "r²SCAN", "starting_structure": "a calculated one from the Alexandria database"}, "values": {"unscreened_plasma_energy_of_free_electrons_eV": 4.96, "least_unscreened_plasma_energy_over_polarisations_eV": 3.48, "polarisation_of_plasmon_and_onset": "along c", "lowest_plasmon_eV": 19.05, "interband_onset_eV": null, "reflectance_percent": {"450 nm": 47, "550 nm": 53, "633 nm": 48, "650 nm": 47}, "permittivity_at_633_nm": {"ε1": 4.5, "ε2": 17}, "dip_in_reflectance": {"wavelength_nm": 660, "reflectance_percent": 47}, "interband_ε2": {"0.5 eV": 33, "0.75 eV": 29, "1 eV": 23, "1.25 eV": 20, "1.5 eV": 16, "2 eV": 17, "3 eV": 10, "5 eV": 7.1}, "colour_CIELAB": {"L*": 77, "a*": -5, "b*": 4, "C*": 6}, "sunlight_absorbed_by_an_opaque_piece_percent": 44, "daylight_through_a_10_nm_film_percent": 24, "width_of_hyperbolic_range_eV": 0.0, "absorption_of_a_small_sphere_in_water_um2_per_um3": {"400 to 700 nm": 18, "700 to 1350 nm": 6.8}, "mean_interband_ε2_from_800_to_2500_nm": 24}, "ground_state": {"method": "r²SCAN", "program": "dft", "energy_above_hull_meV_per_atom": 55, "magnetic_order": "none"}, "notes_on_the_results": {"notes": ["The free electrons' plasma energy is 4.96 eV (3.5 along a, 5.2 along b and 5.9 along c). The plasmon is given for light polarised along c, where the crystal conducts best. That polarisation's ε₁ first rises through zero at 1.87 eV, but with an ε₂ of 12 that is too damped to count as a plasmon. The lowest zero that is sharp, or has little loss, is the plasmon at 19.05 eV.", "Up to 8 eV, the mean ε₂ of the transitions between bands has local peaks of 20 at 2.2 eV and 11 at 7.1 eV. For light polarised along c, the ε₂ of the transitions between bands is already over 1 at 0.3 eV, the lowest energy that is looked at, so no onset is given. A clear window, in which it stays under 1 just above the plasmon, is looked for only where the plasmon lies under 5 eV.", "At 633 nm, depending on the polarisation, it reflects 49% along a, 49% along b and 45% along c, a contrast of 4 points.", "The absorption of a small sphere of it in water has no strong, clear peak between 0.5 and 5 eV, but rises to 38 μm² per μm³ by 5 eV. The sphere's plasmon needs ε₁ near −3.5 and a small ε₂.", "From 0.58 eV to 1.87 eV, ε₁ is negative for one polarisation and positive for another, and that is the widest of several such stretches. But to count as hyperbolic it has to be larger in size than ε₂ in both, and no such range is 0.05 eV wide. Within that stretch it comes nearest at 0.72 eV, where ε is 10 + 31i along a, −35 + 33i along b and −49 + 41i along c."]}, "run_times": {"this_property": ["r²SCAN single point with independent-particle optics (7 atoms, 576 k-points, 288-point k-mesh for the optics, 101 bands, k·p interpolation between the k-points): 66 s on 4 vCPUs (AMD EPYC)."]}}